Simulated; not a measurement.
{"formula": "Li2O", "space_group": "Fm-3m", "property": "the elastic constants, and the bulk, shear and Young's moduli", "method": {"name": "small strains, starting from the crystal as relaxed in PBEsol", "program": "our DFT code", "run_in": "PBEsol", "as_run": ["Our DFT code strained the relaxed crystal, in PBEsol."], "in_general": "The cell is strained slightly along each independent direction, its atoms are relaxed, and the elastic constants are read from the stresses, in the ground state's own method and magnetic order. The moduli are Hill's means for a dense polycrystal at 0 K. They say how a perfect crystal gives at first, and nothing of when it yields or breaks. Our DFT code, VASP or ABINIT gives the forces and stresses, and our own scripts fit the constants to them. Outside our DFT code they also relax the atoms, and they correct VASP's stress for its cutoff."}, "notes": ["Our DFT code strained the relaxed crystal, in PBEsol."], "structure": {"cell": {"a": 4.58}, "sites": [["Li", "8c", 0.25, 0.25, 0.25], ["O", "4a", 0, 0, 0]], "relaxed_in": "PBEsol", "starting_structure": "a measured one from the Crystallography Open Database"}, "values": {"bulk_modulus_in_GPa": 83, "shear_modulus_in_GPa": 71, "Young's_modulus_in_GPa": 166}, "notes_on_the_results": {"notes": ["Elastic constants in GPa (atoms relaxed under strains of about 1%): C₁₁ = 209, C₁₂ = 19.8, C₄₄ = 58.7.", "A polycrystal, by Hill's mean: bulk modulus 82.9 GPa, shear modulus 71.2 GPa, Young's modulus 166 GPa, Poisson's ratio 0.17."]}, "run_times": {"this_calculation": ["Our DFT code, PBEsol relaxation in a fixed cell for the elastic constants, 2 runs (3 atoms, 9×9×9 k-mesh, 3 steps): 4 to 5 s each on 4 vCPUs (Intel Xeon)."]}}